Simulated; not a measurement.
{"material": "amorphous Nb₀.₇Pr₀.₃O₁.₆N₀.₄ on GaN", "family": "amorphous insulators on GaN and silicon carbide", "design": {"channel": "GaN", "host": "Nb", "guest": "Pr", "share": 0.3, "nitrogen": 0.2}, "what": "one periodic stack of amorphous Nb₀.₇Pr₀.₃O₁.₆N₀.₄ and GaN(0001), with two interfaces", "formula": "Ga120Nb25Pr11H18N136O64", "method": "Quenched from the melt with the learned potential PET-MAD, and partly relaxed in r²SCAN (our DFT code) with the channel's inner planes held. The barriers use this stack's line-up, HSE06 edges for the channel, and dielectric-dependent PBE0 edges for the vibrating glass. The channel is two mirrored halves, whose backs are capped with hydrogen and face each other across a gap.", "check_against_measurements": {"summary": "Barriers for holes were compared with 18 photoemission values from three groups, mostly of simple oxides on GaN. A change of insulator within one group's values was 0.63 eV off, against 1.03 eV for predicting no change, but among the metal oxides alone it was hardly better than predicting no change. Barriers for electrons failed the same check (1.6 eV off, no better than no change), and oxynitrides, the interface's own dipole and the other properties are unchecked.", "properties": {"barrier for holes": {"bar": "missed, with an error in a change of 0.63 eV, where 0.5 was allowed and predicting no change gives 1.03", "least_change_taken_as_resolved": "0.65 eV"}}, "failed": {"barrier for electrons": "an error in a change of 1.63 eV, against a bar of 0.50 and 1.60 for predicting no change"}}, "known_limit": "Against 12 measured cases on GaN and SiC, ten of this method's conduction edges were within about 0.8 eV, as often high as low. MgO's was about 3 eV too low, and that of an oxide of Al and Ti 1.5 eV too high. So a change in the barrier for electrons between insulators was no better than predicting none. Where our DFT code holds a lanthanide's 4f shell in the core, it uses pslibrary's PAW files with an added f projector. That projector was set by agreement with VASP, so a repeat in VASP isn't wholly independent.", "caveats": ["The learned potential treated Pr as La. DFT has Pr with its 4f shell in the core, so the edges leave out any 4f levels.", "By our own rule, a cell is partly crystallised if its cations' strongest Bragg peak is over half a perfect crystal's. Glassy ones have 0.15 to 0.4 of it, and some lie between.", "The hybrid's gaps of these glasses can miss those of real films by about 2 eV either way. Silica's is 9.9 eV against a measured 8.9 (Afanas'ev and Stesmans, 2000), and MgO's barriers on GaN are 2.3 eV for holes and 0.1 for electrons, against a measured 1.2 and 2.8 (Supardan and colleagues, 2019)."], "quench_ps": 13.8, "partly_crystallised": false, "strongest_bragg_peak_of_the_cations": 0.232, "barriers_ev": {"electrons": 0.786, "holes": -0.054}, "r2scan_gap_at_one_k_point_ev": 1.84, "largest_force_left_ev_angstrom": 0.399, "structure_from_learned_potential": {"lattice_angstrom": [[9.567, 5.524, 0.0], [-9.567, 5.524, 0.0], [0.0, 0.0, 46.959]], "sites_fractional": [["Ga", 0.9998, 0.5004, 0.5987], ["Ga", 0.1635, 0.8321, 0.5979], ["Ga", 0.997, 0.9982, 0.5978], ["Ga", 0.1686, 0.3359, 0.5993], ["Ga", 0.3249, 0.6738, 0.599], ["Ga", 0.3297, 0.1643, 0.5965], ["Ga", 0.4999, 0.5011, 0.5877], ["Ga", 0.666, 0.8378, 0.5987], ["Ga", 0.5018, 0.0091, 0.5988], ["Ga", 0.6658, 0.3365, 0.5938], ["Ga", 0.8312, 0.6645, 0.5987], ["Ga", 0.8356, 0.1708, 0.5976], ["N", 0.1616, 0.666, 0.5831], ["N", 0.3325, 0.9985, 0.5841], ["N", 0.1639, 0.1664, 0.5849], ["N", 0.3338, 0.5068, 0.5846], ["N", 0.4983, 0.838, 0.5859], ["N", 0.4947, 0.3316, 0.5818], ["N", 0.6672, 0.6713, 0.5838], ["N", 0.832, 0.0011, 0.584], ["N", 0.6679, 0.1694, 0.5833], ["N", 0.8343, 0.5027, 0.5832], ["N", 0.9967, 0.832, 0.5843], ["N", 0.0031, 0.3358, 0.5845], ["Ga", 0.1656, 0.6665, 0.5421], ["Ga", 0.3333, 0.9987, 0.5423], ["Ga", 0.1658, 0.1665, 0.5426], ["Ga", 0.3303, 0.5009, 0.5416], ["Ga", 0.4996, 0.834, 0.5431], ["Ga", 0.4991, 0.3309, 0.5401], ["Ga", 0.6699, 0.6702, 0.5412], ["Ga", 0.8336, 0.0005, 0.5424], ["Ga", 0.6669, 0.1658, 0.5418], ["Ga", 0.835, 0.5014, 0.5419], ["Ga", 0.0001, 0.8333, 0.5425], ["Ga", 0.0001, 0.3339, 0.5427], ["N", 0.0, 0.5, 0.5285], ["N", 0.1667, 0.8333, 0.5285], ["N", 0.0, 0.0, 0.5285], ["N", 0.1667, 0.3333, 0.5285], ["N", 0.3333, 0.6667, 0.5285], ["N", 0.3333, 0.1667, 0.5285], ["N", 0.5, 0.5, 0.5285], ["N", 0.6667, 0.8333, 0.5285], ["N", 0.5, 0.0, 0.5285], ["N", 0.6667, 0.3333, 0.5285], ["N", 0.8333, 0.6667, 0.5285], ["N", 0.8333, 0.1667, 0.5285], ["Ga", 0.0, 0.5, 0.4869], ["Ga", 0.1667, 0.8333, 0.4869], ["Ga", 0.0, 0.0, 0.4869], ["Ga", 0.1667, 0.3333, 0.4869], ["Ga", 0.3333, 0.6667, 0.4869], ["Ga", 0.3333, 0.1667, 0.4869], ["Ga", 0.5, 0.5, 0.4869], ["Ga", 0.6667, 0.8333, 0.4869], ["Ga", 0.5, 0.0, 0.4869], ["Ga", 0.6667, 0.3333, 0.4869], ["Ga", 0.8333, 0.6667, 0.4869], ["Ga", 0.8333, 0.1667, 0.4869], ["N", 0.1667, 0.6667, 0.4732], ["N", 0.3333, 1.0, 0.4732], ["N", 0.1667, 0.1667, 0.4732], ["N", 0.3333, 0.5, 0.4732], ["N", 0.5, 0.8333, 0.4732], ["N", 0.5, 0.3333, 0.4732], ["N", 0.6667, 0.6667, 0.4732], ["N", 0.8333, 1.0, 0.4732], ["N", 0.6667, 0.1667, 0.4732], ["N", 0.8333, 0.5, 0.4732], ["N", 0.0, 0.8333, 0.4732], ["N", 1.0, 0.3333, 0.4732], ["Ga", 0.1667, 0.6667, 0.4316], ["Ga", 0.3333, 1.0, 0.4316], ["Ga", 0.1667, 0.1667, 0.4316], ["Ga", 0.3333, 0.5, 0.4316], ["Ga", 0.5, 0.8333, 0.4316], ["Ga", 0.5, 0.3333, 0.4316], ["Ga", 0.6667, 0.6667, 0.4316], ["Ga", 0.8333, 1.0, 0.4316], ["Ga", 0.6667, 0.1667, 0.4316], ["Ga", 0.8333, 0.5, 0.4316], ["Ga", 0.0, 0.8333, 0.4316], ["Ga", 1.0, 0.3333, 0.4316], ["N", 0.0, 0.5, 0.4179], ["N", 0.1667, 0.8333, 0.4179], ["N", 0.0, 0.0, 0.4179], ["N", 0.1667, 0.3333, 0.4179], ["N", 0.3333, 0.6667, 0.4179], ["N", 0.3333, 0.1667, 0.4179], ["N", 0.5, 0.5, 0.4179], ["N", 0.6667, 0.8333, 0.4179], ["N", 0.5, 0.0, 0.4179], ["N", 0.6667, 0.3333, 0.4179], ["N", 0.8333, 0.6667, 0.4179], ["N", 0.8333, 0.1667, 0.4179], ["Ga", 0.0, 0.5, 0.3763], ["Ga", 0.1667, 0.8333, 0.3763], ["Ga", 0.0, 0.0, 0.3763], ["Ga", 0.1667, 0.3333, 0.3763], ["Ga", 0.3333, 0.6667, 0.3763], ["Ga", 0.3333, 0.1667, 0.3763], ["Ga", 0.5, 0.5, 0.3763], ["Ga", 0.6667, 0.8333, 0.3763], ["Ga", 0.5, 0.0, 0.3763], ["Ga", 0.6667, 0.3333, 0.3763], ["Ga", 0.8333, 0.6667, 0.3763], ["Ga", 0.8333, 0.1667, 0.3763], ["N", 0.1667, 0.6667, 0.3626], ["N", 0.3333, 1.0, 0.3626], ["N", 0.1667, 0.1667, 0.3626], ["N", 0.3333, 0.5, 0.3626], ["N", 0.5, 0.8333, 0.3626], ["N", 0.5, 0.3333, 0.3626], ["N", 0.6667, 0.6667, 0.3626], ["N", 0.8333, 1.0, 0.3626], ["N", 0.6667, 0.1667, 0.3626], ["N", 0.8333, 0.5, 0.3626], ["N", 0.0, 0.8333, 0.3626], ["N", 1.0, 0.3333, 0.3626], ["H", 0.3333, 1.0, 0.3409], ["H", 0.1667, 0.1667, 0.3409], ["H", 0.3333, 0.5, 0.3409], ["H", 0.5, 0.8333, 0.3409], ["H", 0.6667, 0.6667, 0.3409], ["H", 0.6667, 0.1667, 0.3409], ["H", 0.8333, 0.5, 0.3409], ["H", 0.0, 0.8333, 0.3409], ["H", 1.0, 0.3333, 0.3409], ["Ga", 0.9987, 0.5004, 0.9999], ["Ga", 0.1698, 0.8327, 0.0006], ["Ga", 0.0017, 0.0008, 0.0003], ["Ga", 0.1715, 0.3361, 0.003], ["Ga", 0.3357, 0.6664, 0.001], ["Ga", 0.3362, 0.1693, 0.0002], ["Ga", 0.5016, 0.5033, 0.0], ["Ga", 0.6682, 0.8355, 0.0006], ["Ga", 0.5011, 0.0012, 0.9985], ["Ga", 0.6673, 0.3368, 0.0001], ["Ga", 0.834, 0.668, 0.0022], ["Ga", 0.837, 0.1675, 0.9991], ["N", 0.1665, 0.664, 0.0136], ["N", 0.3354, 0.0021, 0.0133], ["N", 0.1684, 0.1662, 0.0141], ["N", 0.3364, 0.5022, 0.0146], ["N", 0.5019, 0.8361, 0.0139], ["N", 0.5009, 0.3364, 0.0142], ["N", 0.6678, 0.6688, 0.0141], ["N", 0.8352, 0.0015, 0.0134], ["N", 0.6697, 0.1682, 0.0121], ["N", 0.8346, 0.5013, 0.0146], ["N", 0.0031, 0.8353, 0.0133], ["N", 0.0008, 0.3349, 0.0132], ["Ga", 0.1665, 0.6659, 0.0553], ["Ga", 0.3342, 0.0006, 0.0551], ["Ga", 0.1673, 0.1661, 0.0556], ["Ga", 0.3344, 0.5008, 0.0559], ["Ga", 0.5004, 0.8342, 0.0553], ["Ga", 0.5002, 0.3339, 0.0554], ["Ga", 0.6664, 0.6667, 0.0556], ["Ga", 0.8336, 0.0003, 0.0552], ["Ga", 0.6669, 0.1666, 0.0546], ["Ga", 0.8334, 0.4997, 0.0557], ["Ga", 0.0009, 0.834, 0.0554], ["Ga", 0.9994, 0.3336, 0.0553], ["N", 0.0, 0.5, 0.0689], ["N", 0.1667, 0.8333, 0.0689], ["N", 0.0, 0.0, 0.0689], ["N", 0.1667, 0.3333, 0.0689], ["N", 0.3333, 0.6667, 0.0689], ["N", 0.3333, 0.1667, 0.0689], ["N", 0.5, 0.5, 0.0689], ["N", 0.6667, 0.8333, 0.0689], ["N", 0.5, 0.0, 0.0689], ["N", 0.6667, 0.3333, 0.0689], ["N", 0.8333, 0.6667, 0.0689], ["N", 0.8333, 0.1667, 0.0689], ["Ga", 0.0, 0.5, 0.1106], ["Ga", 0.1667, 0.8333, 0.1106], ["Ga", 0.0, 0.0, 0.1106], ["Ga", 0.1667, 0.3333, 0.1106], ["Ga", 0.3333, 0.6667, 0.1106], ["Ga", 0.3333, 0.1667, 0.1106], ["Ga", 0.5, 0.5, 0.1106], ["Ga", 0.6667, 0.8333, 0.1106], ["Ga", 0.5, 0.0, 0.1106], ["Ga", 0.6667, 0.3333, 0.1106], ["Ga", 0.8333, 0.6667, 0.1106], ["Ga", 0.8333, 0.1667, 0.1106], ["N", 0.1667, 0.6667, 0.1242], ["N", 0.3333, 1.0, 0.1242], ["N", 0.1667, 0.1667, 0.1242], ["N", 0.3333, 0.5, 0.1242], ["N", 0.5, 0.8333, 0.1242], ["N", 0.5, 0.3333, 0.1242], ["N", 0.6667, 0.6667, 0.1242], ["N", 0.8333, 1.0, 0.1242], ["N", 0.6667, 0.1667, 0.1242], ["N", 0.8333, 0.5, 0.1242], ["N", 0.0, 0.8333, 0.1242], ["N", 1.0, 0.3333, 0.1242], ["Ga", 0.1667, 0.6667, 0.1659], ["Ga", 0.3333, 1.0, 0.1659], ["Ga", 0.1667, 0.1667, 0.1659], ["Ga", 0.3333, 0.5, 0.1659], ["Ga", 0.5, 0.8333, 0.1659], ["Ga", 0.5, 0.3333, 0.1659], ["Ga", 0.6667, 0.6667, 0.1659], ["Ga", 0.8333, 1.0, 0.1659], ["Ga", 0.6667, 0.1667, 0.1659], ["Ga", 0.8333, 0.5, 0.1659], ["Ga", 0.0, 0.8333, 0.1659], ["Ga", 1.0, 0.3333, 0.1659], ["N", 0.0, 0.5, 0.1796], ["N", 0.1667, 0.8333, 0.1796], ["N", 0.0, 0.0, 0.1796], ["N", 0.1667, 0.3333, 0.1796], ["N", 0.3333, 0.6667, 0.1796], ["N", 0.3333, 0.1667, 0.1796], ["N", 0.5, 0.5, 0.1796], ["N", 0.6667, 0.8333, 0.1796], ["N", 0.5, 0.0, 0.1796], ["N", 0.6667, 0.3333, 0.1796], ["N", 0.8333, 0.6667, 0.1796], ["N", 0.8333, 0.1667, 0.1796], ["Ga", 0.0, 0.5, 0.2212], ["Ga", 0.1667, 0.8333, 0.2212], ["Ga", 0.0, 0.0, 0.2212], ["Ga", 0.1667, 0.3333, 0.2212], ["Ga", 0.3333, 0.6667, 0.2212], ["Ga", 0.3333, 0.1667, 0.2212], ["Ga", 0.5, 0.5, 0.2212], ["Ga", 0.6667, 0.8333, 0.2212], ["Ga", 0.5, 0.0, 0.2212], ["Ga", 0.6667, 0.3333, 0.2212], ["Ga", 0.8333, 0.6667, 0.2212], ["Ga", 0.8333, 0.1667, 0.2212], ["N", 0.1667, 0.6667, 0.2349], ["N", 0.3333, 1.0, 0.2349], ["N", 0.1667, 0.1667, 0.2349], ["N", 0.3333, 0.5, 0.2349], ["N", 0.5, 0.8333, 0.2349], ["N", 0.5, 0.3333, 0.2349], ["N", 0.6667, 0.6667, 0.2349], ["N", 0.8333, 1.0, 0.2349], ["N", 0.6667, 0.1667, 0.2349], ["N", 0.8333, 0.5, 0.2349], ["N", 0.0, 0.8333, 0.2349], ["N", 1.0, 0.3333, 0.2349], ["H", 0.3333, 1.0, 0.2566], ["H", 0.1667, 0.1667, 0.2566], ["H", 0.3333, 0.5, 0.2566], ["H", 0.5, 0.8333, 0.2566], ["H", 0.6667, 0.6667, 0.2566], ["H", 0.6667, 0.1667, 0.2566], ["H", 0.8333, 0.5, 0.2566], ["H", 0.0, 0.8333, 0.2566], ["H", 1.0, 0.3333, 0.2566], ["O", 0.9112, 0.7607, 0.7846], ["Nb", 0.4849, 0.354, 0.9404], ["O", 0.3842, 0.4688, 0.845], ["O", 0.9775, 0.9727, 0.6375], ["Nb", 0.547, 0.6912, 0.9359], ["O", 0.0095, 0.0153, 0.9605], ["O", 0.5734, 0.0419, 0.8298], ["Nb", 0.9346, 0.1936, 0.7869], ["O", 0.2969, 0.6642, 0.638], ["O", 0.542, 0.9149, 0.6866], ["O", 0.0104, 0.3944, 0.7113], ["O", 0.8367, 0.1647, 0.6368], ["Nb", 0.7409, 0.6008, 0.7752], ["N", 0.1638, 0.6618, 0.8542], ["Pr", 0.7705, 0.3078, 0.7313], ["N", 0.6288, 0.6619, 0.7521], ["O", 0.4487, 0.7452, 0.7338], ["Nb", 0.4954, 0.2637, 0.8794], ["O", 0.1347, 0.1252, 0.9128], ["N", 0.989, 0.5045, 0.6396], ["O", 0.1532, 0.4005, 0.865], ["O", 0.8637, 0.1671, 0.9585], ["Nb", 0.4709, 0.5899, 0.7289], ["Pr", 0.6693, 0.158, 0.9274], ["O", 0.2678, 0.861, 0.9083], ["N", 0.5945, 0.0655, 0.7401], ["O", 0.5361, 0.2127, 0.7937], ["Nb", 0.5413, 0.0419, 0.778], ["O", 0.4771, 0.3704, 0.6705], ["O", 0.5448, 0.0604, 0.6392], ["O", 0.5692, 0.6593, 0.6944], ["Nb", 0.0377, 0.1903, 0.9418], ["O", 0.1221, 0.6742, 0.7536], ["O", 0.8426, 0.666, 0.9621], ["O", 0.0023, 0.391, 0.767], ["N", 0.155, 0.1444, 0.6991], ["Pr", 0.7022, 0.911, 0.7306], ["O", 0.35, 0.6727, 0.9617], ["O", 0.1096, 0.9404, 0.7472], ["N", 0.3375, 0.928, 0.7707], ["O", 0.362, 0.1552, 0.6346], ["Nb", 0.8291, 0.5181, 0.9414], ["O", 0.1839, 0.8199, 0.9615], ["O", 0.3017, 0.1716, 0.8603], ["O", 0.9257, 0.4477, 0.8847], ["N", 0.6144, 0.3505, 0.8491], ["O", 0.171, 0.8757, 0.6901], ["Nb", 0.8322, 0.8205, 0.6567], ["Nb", 0.2012, 0.2508, 0.8791], ["O", 0.7114, 0.3121, 0.6808], ["Nb", 0.5126, 0.2156, 0.6587], ["N", 0.4001, 0.348, 0.903], ["Nb", 0.9979, 0.6532, 0.8702], ["Nb", 0.6377, 0.9129, 0.8233], ["O", 0.9622, 0.4931, 0.9597], ["O", 0.1707, 0.328, 0.9634], ["O", 0.6414, 0.6675, 0.9072], ["Pr", 0.3662, 0.8938, 0.717], ["Pr", 0.4199, 0.5641, 0.6564], ["O", 0.1588, 0.8893, 0.8142], ["Nb", 0.1458, 0.8373, 0.7756], ["Nb", 0.1299, 0.6784, 0.6642], ["N", 0.6652, 0.3578, 0.96], ["Nb", 0.3501, 0.2845, 0.703], ["N", 0.4987, 0.513, 0.9589], ["Nb", 0.2851, 0.5808, 0.8426], ["Nb", 0.6767, 0.0071, 0.659], ["O", 0.2575, 0.5459, 0.8057], ["Nb", 0.1262, 0.5106, 0.7406], ["Pr", 0.0371, 0.2619, 0.6728], ["O", 0.4221, 0.3682, 0.738], ["O", 0.4922, 0.1009, 0.8904], ["O", 0.6488, 0.3544, 0.6321], ["N", 0.8825, 0.8551, 0.6964], ["O", 0.3036, 0.431, 0.6954], ["O", 0.4259, 0.149, 0.6959], ["O", 0.8692, 0.652, 0.846], ["N", 0.6731, 0.8439, 0.6406], ["N", 0.4896, 0.9911, 0.9578], ["Nb", 0.7028, 0.3056, 0.8165], ["O", 0.8436, 0.0448, 0.8142], ["O", 0.1605, 0.8151, 0.6366], ["Pr", 0.9702, 0.9206, 0.8318], ["O", 0.0837, 0.8564, 0.8729], ["O", 0.7875, 0.1492, 0.8876], ["O", 0.355, 0.1951, 0.9605], ["O", 0.6468, 0.3756, 0.9101], ["O", 0.4669, 0.783, 0.9152], ["O", 0.2008, 0.3532, 0.6376], ["Pr", 0.0801, 0.8918, 0.9254], ["Pr", 0.6254, 0.59, 0.8561], ["N", 0.5941, 0.892, 0.7857], ["O", 0.7486, 0.4875, 0.7469], ["O", 0.7289, 0.8118, 0.8401], ["O", 0.9002, 0.0996, 0.7536], ["O", 0.5965, 0.5372, 0.8036], ["N", 0.952, 0.6105, 0.6856], ["O", 0.1141, 0.235, 0.7976], ["O", 0.0355, 0.1312, 0.861], ["O", 0.6693, 0.8253, 0.9609], ["O", 0.0425, 0.2875, 0.9091], ["Nb", 0.0731, 0.95, 0.7076], ["O", 0.8742, 0.298, 0.8338], ["Pr", 0.354, 0.3975, 0.7933], ["Pr", 0.3277, 0.9106, 0.8568], ["Nb", 0.9385, 0.2984, 0.871], ["O", 0.2301, 0.6595, 0.695], ["O", 0.7985, 0.4736, 0.8008], ["O", 0.4534, 0.763, 0.8447], ["O", 0.9265, 0.6525, 0.9097], ["Nb", 0.3502, 0.8292, 0.9407], ["N", 0.8043, 0.6515, 0.6396], ["Nb", 0.8291, 0.4912, 0.6591], ["O", 0.8118, 0.0726, 0.6883], ["O", 0.7569, 0.2079, 0.7848], ["O", 0.2752, 0.4868, 0.7506]]}, "structure_after_r2scan": {"lattice_angstrom": [[9.567, 5.524, 0.0], [-9.567, 5.524, 0.0], [0.0, 0.0, 46.959]], "sites_fractional": [["Ga", 0.0004, 0.5016, 0.5984], ["Ga", 0.1639, 0.8328, 0.5975], ["Ga", 0.9983, 0.9988, 0.5979], ["Ga", 0.1705, 0.3404, 0.6011], ["Ga", 0.3271, 0.6757, 0.5972], ["Ga", 0.3315, 0.1644, 0.5972], ["Ga", 0.5, 0.5017, 0.5897], ["Ga", 0.6679, 0.8386, 0.599], ["Ga", 0.5036, 0.0081, 0.5994], ["Ga", 0.6672, 0.3368, 0.5942], ["Ga", 0.8324, 0.6648, 0.5985], ["Ga", 0.8383, 0.1706, 0.5983], ["N", 0.1608, 0.667, 0.5823], ["N", 0.3347, 0.999, 0.5841], ["N", 0.1663, 0.1694, 0.5857], ["N", 0.3343, 0.5073, 0.5843], ["N", 0.5022, 0.8401, 0.5851], ["N", 0.4959, 0.3328, 0.5822], ["N", 0.6671, 0.6711, 0.5839], ["N", 0.8338, 0.0017, 0.5838], ["N", 0.6698, 0.1696, 0.5837], ["N", 0.8346, 0.5029, 0.5829], ["N", 0.9971, 0.8331, 0.5837], ["N", 0.0043, 0.3366, 0.5847], ["Ga", 0.165, 0.6665, 0.5419], ["Ga", 0.3338, 0.9989, 0.5426], ["Ga", 0.166, 0.1672, 0.5433], ["Ga", 0.3308, 0.5006, 0.542], ["Ga", 0.5008, 0.835, 0.5431], ["Ga", 0.4991, 0.3315, 0.5408], ["Ga", 0.6692, 0.6697, 0.5418], ["Ga", 0.8336, 0.0005, 0.5426], ["Ga", 0.6673, 0.1658, 0.5423], ["Ga", 0.835, 0.5014, 0.542], ["Ga", 0.9999, 0.8334, 0.5425], ["Ga", 0.0005, 0.3339, 0.5431], ["N", 0.0, 0.5, 0.5285], ["N", 0.1667, 0.8333, 0.5285], ["N", 0.0, 0.0, 0.5285], ["N", 0.1667, 0.3333, 0.5285], ["N", 0.3333, 0.6667, 0.5285], ["N", 0.3333, 0.1667, 0.5285], ["N", 0.5, 0.5, 0.5285], ["N", 0.6667, 0.8333, 0.5285], ["N", 0.5, 0.0, 0.5285], ["N", 0.6667, 0.3333, 0.5285], ["N", 0.8333, 0.6667, 0.5285], ["N", 0.8333, 0.1667, 0.5285], ["Ga", 0.0, 0.5, 0.4869], ["Ga", 0.1667, 0.8333, 0.4869], ["Ga", 0.0, 0.0, 0.4869], ["Ga", 0.1667, 0.3333, 0.4869], ["Ga", 0.3333, 0.6667, 0.4869], ["Ga", 0.3333, 0.1667, 0.4869], ["Ga", 0.5, 0.5, 0.4869], ["Ga", 0.6667, 0.8333, 0.4869], ["Ga", 0.5, 0.0, 0.4869], ["Ga", 0.6667, 0.3333, 0.4869], ["Ga", 0.8333, 0.6667, 0.4869], ["Ga", 0.8333, 0.1667, 0.4869], ["N", 0.1667, 0.6667, 0.4732], ["N", 0.3333, 1.0, 0.4732], ["N", 0.1667, 0.1667, 0.4732], ["N", 0.3333, 0.5, 0.4732], ["N", 0.5, 0.8333, 0.4732], ["N", 0.5, 0.3333, 0.4732], ["N", 0.6667, 0.6667, 0.4732], ["N", 0.8333, 1.0, 0.4732], ["N", 0.6667, 0.1667, 0.4732], ["N", 0.8333, 0.5, 0.4732], ["N", 0.0, 0.8333, 0.4732], ["N", 1.0, 0.3333, 0.4732], ["Ga", 0.1667, 0.6667, 0.4316], ["Ga", 0.3333, 1.0, 0.4316], ["Ga", 0.1667, 0.1667, 0.4316], ["Ga", 0.3333, 0.5, 0.4316], ["Ga", 0.5, 0.8333, 0.4316], ["Ga", 0.5, 0.3333, 0.4316], ["Ga", 0.6667, 0.6667, 0.4316], ["Ga", 0.8333, 1.0, 0.4316], ["Ga", 0.6667, 0.1667, 0.4316], ["Ga", 0.8333, 0.5, 0.4316], ["Ga", 0.0, 0.8333, 0.4316], ["Ga", 1.0, 0.3333, 0.4316], ["N", 0.0, 0.5, 0.4179], ["N", 0.1667, 0.8333, 0.4179], ["N", 0.0, 0.0, 0.4179], ["N", 0.1667, 0.3333, 0.4179], ["N", 0.3333, 0.6667, 0.4179], ["N", 0.3333, 0.1667, 0.4179], ["N", 0.5, 0.5, 0.4179], ["N", 0.6667, 0.8333, 0.4179], ["N", 0.5, 0.0, 0.4179], ["N", 0.6667, 0.3333, 0.4179], ["N", 0.8333, 0.6667, 0.4179], ["N", 0.8333, 0.1667, 0.4179], ["Ga", 0.0, 0.5, 0.3763], ["Ga", 0.1667, 0.8333, 0.3763], ["Ga", 0.0, 0.0, 0.3763], ["Ga", 0.1667, 0.3333, 0.3763], ["Ga", 0.3333, 0.6667, 0.3763], ["Ga", 0.3333, 0.1667, 0.3763], ["Ga", 0.5, 0.5, 0.3763], ["Ga", 0.6667, 0.8333, 0.3763], ["Ga", 0.5, 0.0, 0.3763], ["Ga", 0.6667, 0.3333, 0.3763], ["Ga", 0.8333, 0.6667, 0.3763], ["Ga", 0.8333, 0.1667, 0.3763], ["N", 0.1667, 0.6667, 0.3626], ["N", 0.3333, 1.0, 0.3626], ["N", 0.1667, 0.1667, 0.3626], ["N", 0.3333, 0.5, 0.3626], ["N", 0.5, 0.8333, 0.3626], ["N", 0.5, 0.3333, 0.3626], ["N", 0.6667, 0.6667, 0.3626], ["N", 0.8333, 1.0, 0.3626], ["N", 0.6667, 0.1667, 0.3626], ["N", 0.8333, 0.5, 0.3626], ["N", 0.0, 0.8333, 0.3626], ["N", 1.0, 0.3333, 0.3626], ["H", 0.3333, 1.0, 0.3409], ["H", 0.1667, 0.1667, 0.3409], ["H", 0.3333, 0.5, 0.3409], ["H", 0.5, 0.8333, 0.3409], ["H", 0.6667, 0.6667, 0.3409], ["H", 0.6667, 0.1667, 0.3409], ["H", 0.8333, 0.5, 0.3409], ["H", 0.0, 0.8333, 0.3409], ["H", 1.0, 0.3333, 0.3409], ["Ga", 0.9993, 0.4987, 0.0008], ["Ga", 0.1685, 0.8316, 0.0011], ["Ga", 0.9997, 0.0006, 0.9996], ["Ga", 0.1664, 0.3309, 0.0015], ["Ga", 0.3334, 0.6638, 0.0009], ["Ga", 0.3357, 0.1669, 0.9997], ["Ga", 0.4983, 0.499, 0.9987], ["Ga", 0.6664, 0.8313, 0.9993], ["Ga", 0.4988, 0.9976, 0.998], ["Ga", 0.6666, 0.3359, 0.9993], ["Ga", 0.8354, 0.6662, 0.001], ["Ga", 0.834, 0.1654, 0.9991], ["N", 0.1663, 0.6634, 0.0141], ["N", 0.335, 0.0007, 0.0135], ["N", 0.168, 0.1644, 0.0137], ["N", 0.3325, 0.4974, 0.0139], ["N", 0.5012, 0.8328, 0.0135], ["N", 0.5, 0.3344, 0.0137], ["N", 0.6669, 0.665, 0.0131], ["N", 0.8319, 0.9985, 0.0131], ["N", 0.6671, 0.1663, 0.012], ["N", 0.8341, 0.4995, 0.0146], ["N", 0.0019, 0.8351, 0.0133], ["N", 0.9988, 0.3315, 0.0136], ["Ga", 0.1665, 0.6659, 0.0555], ["Ga", 0.3342, 0.0007, 0.055], ["Ga", 0.1672, 0.166, 0.0552], ["Ga", 0.3338, 0.4999, 0.0554], ["Ga", 0.5006, 0.834, 0.0549], ["Ga", 0.5001, 0.3338, 0.055], ["Ga", 0.6663, 0.6663, 0.0549], ["Ga", 0.833, 0.9998, 0.0549], ["Ga", 0.6665, 0.1665, 0.0543], ["Ga", 0.833, 0.4996, 0.0556], ["Ga", 0.0003, 0.8338, 0.0551], ["Ga", 0.9995, 0.333, 0.0553], ["N", 0.0, 0.5, 0.0689], ["N", 0.1667, 0.8333, 0.0689], ["N", 0.0, 0.0, 0.0689], ["N", 0.1667, 0.3333, 0.0689], ["N", 0.3333, 0.6667, 0.0689], ["N", 0.3333, 0.1667, 0.0689], ["N", 0.5, 0.5, 0.0689], ["N", 0.6667, 0.8333, 0.0689], ["N", 0.5, 0.0, 0.0689], ["N", 0.6667, 0.3333, 0.0689], ["N", 0.8333, 0.6667, 0.0689], ["N", 0.8333, 0.1667, 0.0689], ["Ga", 0.0, 0.5, 0.1106], ["Ga", 0.1667, 0.8333, 0.1106], ["Ga", 0.0, 0.0, 0.1106], ["Ga", 0.1667, 0.3333, 0.1106], ["Ga", 0.3333, 0.6667, 0.1106], ["Ga", 0.3333, 0.1667, 0.1106], ["Ga", 0.5, 0.5, 0.1106], ["Ga", 0.6667, 0.8333, 0.1106], ["Ga", 0.5, 0.0, 0.1106], ["Ga", 0.6667, 0.3333, 0.1106], ["Ga", 0.8333, 0.6667, 0.1106], ["Ga", 0.8333, 0.1667, 0.1106], ["N", 0.1667, 0.6667, 0.1242], ["N", 0.3333, 1.0, 0.1242], ["N", 0.1667, 0.1667, 0.1242], ["N", 0.3333, 0.5, 0.1242], ["N", 0.5, 0.8333, 0.1242], ["N", 0.5, 0.3333, 0.1242], ["N", 0.6667, 0.6667, 0.1242], ["N", 0.8333, 1.0, 0.1242], ["N", 0.6667, 0.1667, 0.1242], ["N", 0.8333, 0.5, 0.1242], ["N", 0.0, 0.8333, 0.1242], ["N", 1.0, 0.3333, 0.1242], ["Ga", 0.1667, 0.6667, 0.1659], ["Ga", 0.3333, 1.0, 0.1659], ["Ga", 0.1667, 0.1667, 0.1659], ["Ga", 0.3333, 0.5, 0.1659], ["Ga", 0.5, 0.8333, 0.1659], ["Ga", 0.5, 0.3333, 0.1659], ["Ga", 0.6667, 0.6667, 0.1659], ["Ga", 0.8333, 1.0, 0.1659], ["Ga", 0.6667, 0.1667, 0.1659], ["Ga", 0.8333, 0.5, 0.1659], ["Ga", 0.0, 0.8333, 0.1659], ["Ga", 1.0, 0.3333, 0.1659], ["N", 0.0, 0.5, 0.1796], ["N", 0.1667, 0.8333, 0.1796], ["N", 0.0, 0.0, 0.1796], ["N", 0.1667, 0.3333, 0.1796], ["N", 0.3333, 0.6667, 0.1796], ["N", 0.3333, 0.1667, 0.1796], ["N", 0.5, 0.5, 0.1796], ["N", 0.6667, 0.8333, 0.1796], ["N", 0.5, 0.0, 0.1796], ["N", 0.6667, 0.3333, 0.1796], ["N", 0.8333, 0.6667, 0.1796], ["N", 0.8333, 0.1667, 0.1796], ["Ga", 0.0, 0.5, 0.2212], ["Ga", 0.1667, 0.8333, 0.2212], ["Ga", 0.0, 0.0, 0.2212], ["Ga", 0.1667, 0.3333, 0.2212], ["Ga", 0.3333, 0.6667, 0.2212], ["Ga", 0.3333, 0.1667, 0.2212], ["Ga", 0.5, 0.5, 0.2212], ["Ga", 0.6667, 0.8333, 0.2212], ["Ga", 0.5, 0.0, 0.2212], ["Ga", 0.6667, 0.3333, 0.2212], ["Ga", 0.8333, 0.6667, 0.2212], ["Ga", 0.8333, 0.1667, 0.2212], ["N", 0.1667, 0.6667, 0.2349], ["N", 0.3333, 1.0, 0.2349], ["N", 0.1667, 0.1667, 0.2349], ["N", 0.3333, 0.5, 0.2349], ["N", 0.5, 0.8333, 0.2349], ["N", 0.5, 0.3333, 0.2349], ["N", 0.6667, 0.6667, 0.2349], ["N", 0.8333, 1.0, 0.2349], ["N", 0.6667, 0.1667, 0.2349], ["N", 0.8333, 0.5, 0.2349], ["N", 0.0, 0.8333, 0.2349], ["N", 1.0, 0.3333, 0.2349], ["H", 0.3333, 1.0, 0.2566], ["H", 0.1667, 0.1667, 0.2566], ["H", 0.3333, 0.5, 0.2566], ["H", 0.5, 0.8333, 0.2566], ["H", 0.6667, 0.6667, 0.2566], ["H", 0.6667, 0.1667, 0.2566], ["H", 0.8333, 0.5, 0.2566], ["H", 0.0, 0.8333, 0.2566], ["H", 1.0, 0.3333, 0.2566], ["O", 0.8935, 0.727, 0.7866], ["Nb", 0.4716, 0.3404, 0.9376], ["O", 0.3568, 0.4473, 0.8402], ["O", 0.9757, 0.9691, 0.6371], ["Nb", 0.5285, 0.676, 0.9357], ["O", 0.9971, 0.0094, 0.9602], ["O", 0.5466, 0.0058, 0.8302], ["Nb", 0.9156, 0.141, 0.7876], ["O", 0.3002, 0.6968, 0.6344], ["O", 0.5401, 0.8865, 0.6855], ["O", 0.0296, 0.3968, 0.7157], ["O", 0.8459, 0.1582, 0.6373], ["Nb", 0.725, 0.5659, 0.7762], ["N", 0.1137, 0.5952, 0.8582], ["Pr", 0.7751, 0.2886, 0.7301], ["N", 0.621, 0.6427, 0.7551], ["O", 0.4258, 0.7138, 0.7327], ["Nb", 0.4718, 0.2145, 0.8787], ["O", 0.0881, 0.0824, 0.9114], ["N", 0.9906, 0.5098, 0.6387], ["O", 0.1146, 0.3438, 0.8576], ["O", 0.8465, 0.1602, 0.9587], ["Nb", 0.4686, 0.5692, 0.731], ["Pr", 0.6581, 0.1478, 0.9267], ["O", 0.2448, 0.843, 0.9089], ["N", 0.592, 0.0513, 0.7397], ["O", 0.5274, 0.188, 0.7924], ["Nb", 0.5288, 0.0186, 0.7773], ["O", 0.4854, 0.3673, 0.6724], ["O", 0.551, 0.0563, 0.6396], ["O", 0.5769, 0.6516, 0.6978], ["Nb", 0.0093, 0.1728, 0.9386], ["O", 0.1029, 0.641, 0.7579], ["O", 0.8601, 0.6622, 0.9619], ["O", 0.9737, 0.338, 0.7697], ["N", 0.1537, 0.1351, 0.7002], ["Pr", 0.6861, 0.8841, 0.7288], ["O", 0.3417, 0.6658, 0.9616], ["O", 0.0865, 0.9168, 0.7492], ["N", 0.3262, 0.9096, 0.7678], ["O", 0.3668, 0.1552, 0.6348], ["Nb", 0.8392, 0.5028, 0.9412], ["O", 0.1799, 0.8164, 0.9623], ["O", 0.2852, 0.1117, 0.8631], ["O", 0.9062, 0.4327, 0.9012], ["N", 0.5832, 0.3137, 0.8483], ["O", 0.1667, 0.8707, 0.6917], ["Nb", 0.8322, 0.8168, 0.6563], ["Nb", 0.1736, 0.2071, 0.8787], ["O", 0.7141, 0.3077, 0.6813], ["Nb", 0.515, 0.2197, 0.6602], ["N", 0.376, 0.3114, 0.9009], ["Nb", 0.9639, 0.6207, 0.8731], ["Nb", 0.605, 0.8742, 0.8226], ["O", 0.975, 0.4886, 0.9611], ["O", 0.139, 0.2987, 0.9626], ["O", 0.6053, 0.6359, 0.906], ["Pr", 0.3671, 0.8846, 0.7155], ["Pr", 0.404, 0.6144, 0.6646], ["O", 0.1458, 0.8534, 0.8148], ["Nb", 0.1358, 0.8149, 0.776], ["Nb", 0.124, 0.6865, 0.6622], ["N", 0.6687, 0.357, 0.959], ["Nb", 0.3491, 0.2749, 0.7038], ["N", 0.4836, 0.4986, 0.9579], ["Nb", 0.2428, 0.5409, 0.8389], ["Nb", 0.6812, 0.0105, 0.6599], ["O", 0.2069, 0.5131, 0.8017], ["Nb", 0.1183, 0.479, 0.7505], ["Pr", 0.0472, 0.2617, 0.6761], ["O", 0.42, 0.3456, 0.7394], ["O", 0.492, 0.0604, 0.8891], ["O", 0.6543, 0.3525, 0.6323], ["N", 0.8781, 0.8572, 0.696], ["O", 0.3036, 0.4203, 0.6968], ["O", 0.423, 0.1351, 0.6957], ["O", 0.8312, 0.6097, 0.8484], ["N", 0.6758, 0.8444, 0.6407], ["N", 0.4831, 0.9824, 0.9577], ["Nb", 0.6862, 0.2769, 0.8177], ["O", 0.8208, 0.9994, 0.816], ["O", 0.1426, 0.8227, 0.6359], ["Pr", 0.9294, 0.8592, 0.8316], ["O", 0.0575, 0.8173, 0.8723], ["O", 0.8385, 0.1481, 0.8995], ["O", 0.3536, 0.1863, 0.9599], ["O", 0.6139, 0.3324, 0.9093], ["O", 0.45, 0.7702, 0.9144], ["O", 0.202, 0.3733, 0.6391], ["Pr", 0.0531, 0.8655, 0.9276], ["Pr", 0.5858, 0.5415, 0.8569], ["N", 0.574, 0.8635, 0.7844], ["O", 0.739, 0.4596, 0.7473], ["O", 0.6825, 0.7633, 0.8399], ["O", 0.8837, 0.0506, 0.7541], ["O", 0.5786, 0.4889, 0.8037], ["N", 0.9508, 0.6106, 0.6855], ["O", 0.098, 0.1925, 0.7969], ["O", 0.0377, 0.0755, 0.8572], ["O", 0.6606, 0.8108, 0.9596], ["O", 0.0984, 0.3049, 0.9074], ["Nb", 0.0649, 0.9402, 0.7096], ["O", 0.8345, 0.2813, 0.8469], ["Pr", 0.3372, 0.3614, 0.7924], ["Pr", 0.2995, 0.8744, 0.8579], ["Nb", 0.9459, 0.3108, 0.8784], ["O", 0.2449, 0.6668, 0.6878], ["O", 0.7921, 0.4422, 0.8018], ["O", 0.4024, 0.7285, 0.8409], ["O", 0.8883, 0.6427, 0.9102], ["Nb", 0.341, 0.822, 0.9403], ["N", 0.8054, 0.6486, 0.6389], ["Nb", 0.8305, 0.4889, 0.6593], ["O", 0.8031, 0.0905, 0.6912], ["O", 0.7468, 0.1681, 0.7913], ["O", 0.2745, 0.4561, 0.7535]]}, "definitions": "The barrier for holes is the channel's valence edge less the insulator's, and that for electrons is the insulator's conduction edge less the channel's. By our own rule, the glass's valence edge passes over one filled level for every 20 anions, which in oxides usually puts it 0.2 to 0.7 eV under the highest, and with nitrogen can put it further. Its conduction edge passes over up to as many empty levels that are spread over fewer than ten atoms.", "run_times": ["r²SCAN and HSE06 on the channel's crystal in our DFT code (4 atoms): 11 s on 16 vCPUs (Intel Xeon).", "melt, quench and vibrations of the glass with PET-MAD, 6 runs (99 atoms): 1,165 to 1,308 s each on 4 vCPUs (Intel Xeon).", "r²SCAN relaxation of the glass in our DFT code, 6 runs (99 atoms): 450 to 1,407 s each on 16 vCPUs (Intel Xeon).", "levels of the glass in our DFT code, once with HSE06 and twice with dielectric-dependent PBE0, 6 runs (99 atoms): 396 to 777 s each on 16 vCPUs (Intel Xeon).", "melt and quench of the insulator on the channel with PET-MAD, 10 runs (284 atoms): 642 to 2,291 s each on 16 vCPUs (AMD EPYC, Intel Xeon).", "r²SCAN relaxation of the stack in our DFT code, 10 runs (374 atoms): 693 to 1,370 s each on 16 vCPUs (Intel Xeon)."]}